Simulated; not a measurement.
{"formula": "Y6Ga2S", "space_group": "P2_1/c", "property": "Bader charges", "method": {"name": "r²SCAN, with Bader's analysis of the density", "program": "our DFT code", "known_error": "In our tests on over 100 crystals, our DFT code's and VASP's mean charges of an element differed by 0.01 e in the median, and by about 0.3 e at most, in perchlorates, where our DFT code's match a calculation with all the electrons."}, "notes": ["Sites are numbered by element in the order of the structure's list, and are given only where an element's atoms differ by 0.05 e or more.", "A range is over the atoms of one site, which the magnetic order or its distortion makes unlike.", "A Bader charge is not an oxidation state: in a salt it's usually smaller, and in an alloy it also counts how the atoms share the space.", "Our own script averages the atoms' charges, and gives any maximum of the density on a bond between two like atoms of a non-metal or metalloid to those atoms.", "Electrons between the atoms, as in an electride, count as an atom's unless the density has a maximum there.", "The remaining notes are on the crystal's structure and ground state.", "r²SCAN can give a metal moments that are too large, or that the real one lacks, and can choose the wrong order."], "caution": "The crystal's structure or ground state is in some doubt; see the notes after the results.", "structure": {"cell": {"a": 6.463, "b": 7.726, "c": 11.81, "beta": 124.21}, "sites": [["Y", "4e", 0.0932, 0.1754, 0.4367], ["Y", "4e", 0.2766, 0.6847, 0.4349], ["Y", "4e", 0.3986, 0.039, 0.2613], ["Ga", "4e", 0.1966, 0.1155, 0.756], ["S", "2a", 0, 0, 0]], "relaxed_in": "r²SCAN", "starting_structure": "a calculated one from the Alexandria database"}, "values": {"mean_charges_e": {"Y": 1.15, "Ga": -2.56, "S": -1.76}, "charges_of_unlike_sites_e": {"Y1": {"from": 1.0, "to": 1.06}, "Y2": 1.22, "Y3": {"from": 1.16, "to": 1.22}}, "mean_basin_volumes_Å3": {"Y": 22.9, "Ga": 39.7, "S": 26.7}}, "ground_state": {"method": "r²SCAN", "program": "our DFT code", "energy_above_hull_meV_per_atom": 18, "magnetic_order": "ferromagnetic", "kind_of_order_is_decided_in_this_method": false}, "notes_on_the_results": {"notes": ["The remaining notes are on the crystal's structure and ground state.", "The magnetic order is undecided, since the lowest states are too close to rank with confidence.", "In its magnetic order, a distortion strains the crystal by up to 0.3% and shifts atoms by up to 0.06 Å, which is averaged out in the structure that is given."]}, "run_times": {"this_property": ["Our DFT code, r²SCAN single point with Bader charges (18 atoms, 180 k-points, spin-polarised): 4.5 min on 16 vCPUs (AMD EPYC)."]}}